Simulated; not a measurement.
{"formula": "LiPaCS", "space_group": "R-3m", "property": "refractive index and optical absorption", "method": {"name": "r²SCAN by independent particles, moved to HSE06's gap, without excitons, local fields, phonons or spin–orbit coupling", "program": "dft", "known_error": "In our tests on 54 crystals with direct gaps over 1.2 eV, it missed the refractive index measured below the gap by 3% on average, while Abbe numbers were about a quarter too high, and absorption near the edge was often only half the measured."}, "notes": ["If p, d or f levels of Pa form a band edge, spin–orbit coupling mixes them, which can brighten a weak or forbidden transition, though not one that parity forbids, and can shrink the spread between polarisations. r²SCAN misplaces the f levels of Pa, so the transitions from or to them are unreliable.", "The onsets share the error of HSE06's gap. In our three tests on gaps that end in an empty f level, HSE06 without spin–orbit coupling lay 0 to 1.1 eV above the measured optical gap.", "Coordinates of k are in the reciprocal axes of the conventional cell.", "The remaining notes are on the crystal's structure and ground state.", "Few compounds of Pa have been made, so a missing competing phase is likelier than usual."], "caution": "Some of these results are doubtful; see the notes after them.", "structure": {"cell": {"a": 3.943, "c": 30.021}, "sites": [["Li", "6c", 0, 0, 0.1957], ["Pa", "6c", 0, 0, 0.381], ["C", "6c", 0, 0, 0.3035], ["S", "6c", 0, 0, 0.1124]], "relaxed_in": "r²SCAN", "starting_structure": "a calculated one from the Alexandria database"}, "values": {"refractive_index_at_long_wavelengths": 3.13, "electronic_permittivity": 9.79, "refractive_index_at_589_nm": 3.6, "refractive_index_at_589_nm_by_polarisation": {"across c": 3.73, "along c": 3.31}, "birefringence_at_long_wavelengths": 0.194, "birefringence_at_589_nm": 0.42, "abbe_number": null, "onset_of_direct_absorption_at_1_per_μm_eV": 1.71, "onset_above_band_gap_eV": 0.6, "onset_of_direct_absorption_at_10_per_μm_eV": 1.8, "direct_absorption_at_589_nm_per_μm": 14, "efficiency_of_an_ideal_solar_cell_0.5_μm_thick_by_direct_absorption_percent": 19.7}, "ground_state": {"method": "r²SCAN", "program": "dft", "energy_above_hull_meV_per_atom": 4, "magnetic_order": "none"}, "notes_on_the_results": {"notes": ["Every transition is moved up by 0.48 eV, which makes the least direct gap 1.38 eV, as in HSE06. The band gap in HSE06 is 1.11 eV, and without phonons nothing is absorbed between the two.", "The transition across r²SCAN's least direct gap, at a point near k = (0.33, 0.33, 0), is weak: its Kane energy 2|p|²/m is 0.01 eV, as a mean over polarisations (0.00 across c and 0.04 along c). No transition at that point up to 3.0 eV higher has a mean Kane energy of 1 eV.", "Direct absorption that is under 1 per μm, but can still matter in a thick piece, begins at the least direct gap of 1.38 eV.", "Some polarisation reaches 1 per μm at 1.40 eV, and at 1.71 eV all of them do, a spread of 0.31 eV. By axis, it is first reached at 1.71 eV across c and 1.40 eV along c.", "Up to 8 eV, the mean ε₂, smoothed by 0.1 eV, has 5 peaks, of which the lowest in energy and the most prominent are 12 at 2.9 eV, 8.0 at 4.0 eV, 7.9 at 5.3 eV and 8.1 at 7.4 eV.", "Light of 589 nm lies above the direct gap, so the index there is the real part of a complex one, which we haven't tested and which can change fast with the wavelength. The mean index rises by 0.1227 from 656 to 486 nm, for an Abbe number of 21.2, which doesn't count, since the crystal absorbs at or near those wavelengths.", "Sunlight (AM1.5G) offers 44.0 mA/cm² above the band gap of 1.11 eV, of which a film 500 nm thick on a mirror, with no reflection at its front, absorbs 26.6 by direct transitions. With only the radiative loss of a perfect absorber with that gap, a film's efficiency would be 19.7%.", "The remaining notes are on the crystal's structure and ground state.", "At its size, the gap in r²SCAN is typically 20 to 40% too narrow, by our tests, and can be under half the real one."]}, "run_times": {"this_property": ["HSE06 single point with band energies (8 atoms, 121 k-points, bands at 5 k-points): 82 s on 16 vCPUs (Intel Xeon).", "HSE06 single point (8 atoms, 121 k-points): 18 s on 16 vCPUs (AMD EPYC).", "r²SCAN single point with independent-particle optics (8 atoms, 338 k-points, 169-point k-mesh for the optics, 78 bands, k·p interpolation between the k-points): 39 s on 4 vCPUs (Intel Xeon).", "r²SCAN single point with independent-particle optics (8 atoms, 338 k-points, 1 k-point for the optics, 36 empty bands): 24 s on 4 vCPUs (Intel Xeon).", "Together these used 31 vCPU-minutes."]}}